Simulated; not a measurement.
{"formula": "Sc5Co2RhIn2", "space_group": "P4/mbm", "property": "altermagnetism and spin splitting", "method": {"name": "r²SCAN", "program": "The DFT code and BoltzTraP2 26.3.1", "known_error": "Its classing of a given order agreed with a second analysis for all 137 antiferromagnets in our tests, and r²SCAN overstated the largest splitting by 40% in the one metal that we set against photoemission (Yang et al., arXiv:2405.12575)."}, "notes": ["The remaining notes are on the crystal's structure and ground state.", "r²SCAN puts the magnetic metals Cr, Fe and Co too low in energy beside many of their compounds, so one that has been made can seem unstable, most of all where that element is among its competing phases.", "r²SCAN can give a metal moments that are too large, or that the real one lacks, and can choose the wrong order."], "caution": "Some of these results are doubtful; see the notes after them.", "structure": {"cell": {"a": 10.841, "c": 3.203}, "sites": [["Sc", "2c", 0, 0.5, 0.5], ["Sc", "8j", 0.0694, 0.1995, 0.5], ["Co", "4g", 0.3672, 0.8672, 0], ["Rh", "2a", 0, 0, 0], ["In", "4g", 0.1742, 0.6742, 0]], "relaxed_in": "r²SCAN", "starting_structure": "a calculated one from the Alexandria database"}, "values": {"is_altermagnet": true, "largest_spin_moment_within_a_sphere_μB": 0.74, "wave_type": "d", "mean_splitting_in_the_top_1_eV_of_filled_states_eV": 0.039, "mean_splitting_in_the_bottom_1_eV_of_empty_states_eV": 0.023, "largest_splitting_in_those_filled_states_eV": 0.356, "largest_spin_polarisation_of_a_current_percent": null, "is_clearly_below_other_sorts_of_order": false, "best_other_order_less_best_altermagnet_meV_per_magnetic_atom": 0.1}, "ground_state": {"method": "r²SCAN", "program": "dft", "energy_above_hull_meV_per_atom": 136, "magnetic_order": "antiferromagnetic", "kind_of_order_is_decided_in_this_method": false}, "notes_on_the_results": {"notes": ["Those differ slightly, which adds to the error of any difference between the runs, and can by itself fail a check.", "In the calculated order, spins are parallel out to 5.18 Å, and opposed in all of the Co–Co pairs at 5.99 Å and in none at 6.41 Å. The real crystal's pattern can be another.", "It is an altermagnet, of d-wave type. No translation or inversion takes one spin's atoms to the other's, but a fourfold rotation does. So the two spins' bands are split, with a sign that changes across two surfaces through Γ. Of the orders that were searched, the best that isn't an altermagnet lies within 4 meV per Co of it, which is too close to rank. That compares the best order of each sort on the structure and k-points of the search's rougher runs, and so leaves out what each gains by relaxing. An order that alternates from cell to cell is no altermagnet. For each of the 5 distinct ways to double the cell, the one that is most like this order was also run, with no atom moved from this order's own relaxed structure. The lowest of those, which alternates across the (100) planes, lies within 4 meV per Co of it, which is too close to rank. The energy that is given for the best other order counts the lowest of the doubled cells too.", "The splittings leave out spin–orbit coupling, and are between each band and the same band of the other spin at its k-point. A mean splitting is over a mesh of 251 k-points that is skewed to keep off the planes where symmetry allows no splitting. The largest splitting found in the top 1 eV of the filled states is 0.36 eV, between −0.48 and −0.12 eV from the Fermi level, at a point near k = (0.2, 0.2, 0.5). Bands are paired in order of energy, which understates a splitting where they cross. By BoltzTraP2, at 300 K and with one relaxation time for both spins, a current is polarised by 4% at most, which is less than the k-mesh resolves. Here k is in the reciprocal axes of the conventional cell.", "The remaining notes are on the crystal's structure and ground state.", "The magnetic order is undecided, since the lowest states are too close to rank with confidence."]}, "run_times": {"this_property": ["r²SCAN single point with band energies (20 atoms, 256 k-points, bands at 125 k-points, spin-polarised): 1.8 min on 16 vCPUs (Intel Xeon).", "BoltzTraP2, band interpolation and Boltzmann transport for one spin (20 atoms, 11 bands, 108 irreducible k-points): 3 s on 16 vCPUs (AMD EPYC).", "r²SCAN single point, 3 runs (spin-polarised): from 54 s (20 atoms, 96 k-points) to 1.8 min (40 atoms, 48 k-points) on 16 vCPUs (Intel Xeon), summing to 3.6 min.", "r²SCAN single point, 6 runs (40 atoms, 48 k-points, spin-polarised): 97 s to 9.8 min each on 16 vCPUs (Intel Xeon), summing to 28 min.", "Together these used 9.0 vCPU-hours."]}}